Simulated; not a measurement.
{"formula": "K2Ta2O3F6", "space_group": "Pnma", "property": "band gap", "method": {"name": "HSE06, without phonons or spin–orbit coupling, but for the values that name the coupling", "program": "dft"}, "notes": ["The change that spin–orbit coupling makes to the gap is from HSE06 made self-consistent with it.", "HSE06's band edges weren't searched for again with the coupling, so its gap with that may really be narrower.", "Coordinates of k are in the reciprocal axes of the conventional cell."], "caution": "The crystal's structure or ground state is in some doubt; see the notes after the results.", "values": {"band_gap_eV": 5.62, "gap_type": "direct", "valence_top_at": "zone-boundary point k = (0.5, 0, 0)", "conduction_bottom_at": "zone-boundary point k = (0.5, 0, 0)", "least_direct_gap_eV": 5.62, "band_gap_with_spin_orbit_eV": 5.51, "least_direct_gap_with_spin_orbit_eV": 5.51}, "structure": {"cell": {"a": 10.192, "b": 5.598, "c": 14.405}, "sites": [["K", "4c", 0.0615, 0.25, 0.0985], ["K", "4c", 0.2551, 0.25, 0.7906], ["Ta", "4c", 0.2198, 0.25, 0.5081], ["Ta", "4c", 0.4348, 0.25, 0.1507], ["O", "4c", 0.1063, 0.25, 0.4025], ["O", "8d", 0.1337, -0.0011, 0.573], ["F", "4c", 0.2655, 0.25, 0.2187], ["F", "4c", 0.3573, 0.25, 0.6051], ["F", "8d", 0.0132, 0.5124, 0.7436], ["F", "8d", 0.1634, 0.5142, 0.9471]], "relaxed_in": "r²SCAN", "starting_structure": "a measured one from the Crystallography Open Database"}, "ground_state": {"method": "r²SCAN", "program": "dft", "energy_above_hull_meV_per_atom": 0, "band_gap_eV": 4.53, "band_gap_with_spin_orbit_eV": 4.41, "magnetic_order": "none"}, "notes_on_the_results": {"notes": ["The valence bands are as high at Γ, to within 0.01 eV.", "The remaining notes are on the crystal's structure and ground state.", "The ground state's band edges weren't searched for again with spin–orbit coupling, so its gap with that may be too wide."], "on_the_method": {"known_error": "In our tests on 35 oxides of early transition metals to which it gave over 4 eV, HSE06's gap was always wider than the measured one, mostly an edge of absorption, by 1.0 eV on average."}}, "run_times": {"this_property": ["HSE06 single point with band energies, 2 runs (52 atoms): 22 s (6 k-points, bands at 1 k-point) and 50 s (8 k-points, bands at 4 k-points) on 32 vCPUs.", "HSE06+SOC single point with band energies (52 atoms, 6 k-points, bands at 1 k-point): 2.8 min on 32 vCPUs (AMD EPYC).", "Together these used 2.2 vCPU-hours."]}}